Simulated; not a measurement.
{"formula": "SrCaPdAg", "space_group": "F-43m", "property": "plasma frequency and Fermi velocity", "method": {"name": "r²SCAN", "program": "The DFT code and BoltzTraP2 26.3.1", "known_error": "In our tests on 28 metals, its plasma frequencies missed the measured ones by 13% in the median and were mostly too high, most of all in the magnets Fe and FeSn, at 1.7 and 2.6 times the measured."}, "notes": ["BoltzTraP2 interpolated the bands from 455 irreducible k-points. The sums over the Fermi surface are at 300 K, without spin–orbit coupling. The plasma frequency is Drude's, unscreened. All electrons are taken to have one mean free path λ, which isn't calculated. Correlations that make electrons heavier are left out."], "values": {"plasma_frequency_eV": 5.15, "rms_fermi_velocity_1e5_m_per_s": 6.92, "resistivity_times_mean_free_path_1e-16_ohm_m2": 14.6}, "structure": {"cell": {"a": 7.405}, "sites": [["Sr", "4a", 0, 0, 0], ["Ca", "4b", 0.5, 0.5, 0.5], ["Pd", "4c", 0.25, 0.25, 0.25], ["Ag", "4d", 0.75, 0.75, 0.75]], "relaxed_in": "r²SCAN", "starting_structure": "a calculated one from the Alexandria database"}, "ground_state": {"method": "r²SCAN", "program": "dft", "energy_above_hull_meV_per_atom": 76, "magnetic_order": "none"}, "notes_on_the_results": {"notes": ["On their own k-mesh, these sums have 0.54 states per eV and atom at the Fermi level."]}, "run_times": {"this_property": ["r²SCAN single point with band energies, 7 runs (4 atoms, 432 k-points): from 5 s (bands at 35 k-points) to 43 s (bands at 320 k-points) on 4 vCPUs, summing to 2.6 min.", "BoltzTraP2, band interpolation and Boltzmann transport, 4 runs (4 atoms, 3 bands): from 7 s (195 irreducible k-points) to 8 s (455 irreducible k-points) on 4 vCPUs (AMD EPYC), summing to 31 s.", "Together these used 12 vCPU-minutes."]}}